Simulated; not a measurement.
{"formula": "Ca2CrN3", "space_group": "P-1", "property": "spin–orbit splittings at the band edges", "method": {"name": "r²SCAN with spin–orbit coupling", "program": "dft", "known_error": "In our tests on 11 semiconductors with no atom heavier than tellurium, r²SCAN's split-off energies were typically 5% under the measured ones (in Carrier and Wei, arXiv:cond-mat/0403409), while its gaps are usually too narrow, and its spin splittings have had only one test against measurement (Sakano et al., arXiv:1205.3005)."}, "notes": ["The bands, and so the gap, were made self-consistent with spin–orbit coupling, with no atom moved.", "The crystal has an inversion, which with time reversal keeps every level twofold, so no band's spins are split.", "Coordinates of k are in the reciprocal axes of the conventional cell."], "values": {"r²SCAN_gap_without_the_coupling_eV": 1.02, "r²SCAN_gap_with_the_coupling_eV": 1.01, "valence_top_at": "near k = (0.15, 0.41, −0.1)", "conduction_bottom_at": "near k = (0.08, −0.2, 0.2)", "valence_spin_splitting_meV": 0, "valence_spin_splitting_coefficient_α_eV_Å": 0, "conduction_spin_splitting_meV": 0, "conduction_spin_splitting_coefficient_α_eV_Å": 0}, "structure": {"cell": {"a": 5.528, "b": 5.698, "c": 6.299, "alpha": 72.66, "beta": 67.86, "gamma": 63.79}, "sites": [["Ca", "2i", 0.0883, 0.186, 0.1749], ["Ca", "2i", 0.3436, 0.5522, 0.301], ["Cr", "2i", 0.3546, 0.0592, 0.6885], ["N", "2i", 0.1083, 0.3658, 0.7456], ["N", "2i", 0.3093, 0.9001, 0.4922], ["N", "2i", 0.406, 0.8289, 0.9248]], "relaxed_in": "r²SCAN", "starting_structure": "a measured one from the Crystallography Open Database"}, "ground_state": {"method": "r²SCAN", "program": "dft", "energy_above_hull_meV_per_atom": 0, "magnetic_order": "none"}, "notes_on_the_results": {"notes": ["Without the coupling, neither edge is a threefold level that lies clear of the other bands, so no split-off energy is given.", "The remaining notes are on the crystal's structure and ground state.", "At its size, the gap in r²SCAN is typically 20 to 40% too narrow, by our tests, and can be under half the real one."]}, "run_times": {"this_property": ["r²SCAN+SOC single point with band energies (12 atoms, 60 k-points, with a search for the band edges): 3.4 min on 16 vCPUs (AMD EPYC)."]}}